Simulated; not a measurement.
{"formula": "MoMnFe", "space_group": "Imma", "property": "Bader charges", "method": {"name": "r²SCAN, with Bader's analysis of the density", "program": "our DFT code", "known_error": "In our tests on over 100 crystals, our DFT code's and VASP's mean charges of an element differed by 0.01 e in the median, and by about 0.3 e at most, in perchlorates, where our DFT code's match a calculation with all the electrons."}, "notes": ["Sites are numbered by element in the order of the structure's list, and are given only where an element's atoms differ by 0.05 e or more.", "A range is over the atoms of one site, which the magnetic order or its distortion makes unlike.", "A Bader charge is not an oxidation state: in a salt it's usually smaller, and in an alloy it also counts how the atoms share the space.", "Our own script averages the atoms' charges, and gives any maximum of the density on a bond between two like atoms of a non-metal or metalloid to those atoms.", "Electrons between the atoms, as in an electride, count as an atom's unless the density has a maximum there.", "The remaining notes are on the crystal's structure and ground state.", "r²SCAN puts the magnetic metals Cr, Fe and Co too low in energy beside many of their compounds, so one that has been made can seem unstable, most of all where that element is among its competing phases.", "r²SCAN can give a metal moments that are too large, or that the real one lacks, and can choose the wrong order."], "caution": "The crystal's structure or ground state is in some doubt; see the notes after the results.", "structure": {"cell": {"a": 4.741, "b": 4.729, "c": 6.834}, "sites": [["Mo", "4e", 0, 0.25, 0.6241], ["Mn", "4c", 0.25, 0.25, 0.25], ["Fe", "4a", 0, 0, 0]], "relaxed_in": "r²SCAN", "starting_structure": "a calculated one from the Alexandria database"}, "values": {"mean_charges_e": {"Mo": 0.31, "Mn": 0.06, "Fe": -0.37}, "charges_of_unlike_sites_e": {"Mn": {"from": 0.01, "to": 0.11}}, "mean_basin_volumes_Å3": {"Mo": 15.3, "Mn": 11.1, "Fe": 11.8}}, "ground_state": {"method": "r²SCAN", "program": "our DFT code", "energy_above_hull_meV_per_atom": 172, "magnetic_order": "ferrimagnetic"}, "notes_on_the_results": {"notes": ["The remaining notes are on the crystal's structure and ground state.", "In its magnetic order, a distortion strains the crystal by up to 1.1% and shifts atoms by up to 0.01 Å, which is averaged out in the structure that is given."]}, "run_times": {"this_property": ["Our DFT code, r²SCAN single point with Bader charges (6 atoms, 1,152 k-points, spin-polarised): 3.3 min on 16 vCPUs (Intel Xeon)."]}}